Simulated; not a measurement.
{"formula": "TaNiRh", "space_group": "P6_3/mmc", "property": "plasma frequency and Fermi velocity", "method": {"name": "r²SCAN", "program": "The DFT code and BoltzTraP2 26.3.1", "known_error": "In our tests on 28 metals, its plasma frequencies missed the measured ones by 13% in the median and were mostly too high, most of all in the magnets Fe and FeSn, at 1.7 and 2.6 times the measured."}, "notes": ["BoltzTraP2 interpolated the bands from 210 irreducible k-points. The sums over the Fermi surface are at 300 K, without spin–orbit coupling. The plasma frequency is Drude's, unscreened. All electrons are taken to have one mean free path λ, which isn't calculated. Correlations that make electrons heavier are left out."], "values": {"plasma_frequency_eV": 2.63, "rms_fermi_velocity_1e5_m_per_s": 3.81, "resistivity_times_mean_free_path_1e-16_ohm_m2": 31.5, "lowest_plasma_frequency_eV": 2.27, "highest_plasma_frequency_eV": 2.8, "resistivity_times_mean_free_path_along_best_axis_1e-16_ohm_m2": 29.9, "resistivity_times_mean_free_path_along_worst_axis_1e-16_ohm_m2": 35.3}, "structure": {"cell": {"a": 4.248, "c": 5.303}, "sites": [["Ta", "2c", "1/3", "2/3", 0.25], ["Ni", "2d", "1/3", "2/3", 0.75], ["Rh", "2a", 0, 0, 0]], "relaxed_in": "r²SCAN", "starting_structure": "a calculated one from the Alexandria database"}, "ground_state": {"method": "r²SCAN", "program": "dft", "energy_above_hull_meV_per_atom": 41, "magnetic_order": "none"}, "notes_on_the_results": {"notes": ["The plasma frequency is 2.80 eV in the ab plane and 2.27 along c, with a root mean square of 2.63. On their own k-mesh, these sums have 0.25 states per eV and atom at the Fermi level.", "The resistivity times λ is 29.9 × 10⁻¹⁶ Ω m² in the ab plane and 35.3 along c, with a harmonic mean of 31.5."]}, "run_times": {"this_property": ["r²SCAN single point with band energies, 3 runs (6 atoms, 648 k-points): from 10 s (bands at 80 k-points) to 21 s (bands at 320 k-points) on 4 vCPUs, summing to 42 s.", "BoltzTraP2, band interpolation and Boltzmann transport, 2 runs (6 atoms, 6 bands): 5 s (80 irreducible k-points) and 5 s (210 irreducible k-points) on 4 vCPUs (Intel Xeon).", "Together these used 3.5 vCPU-minutes."]}}